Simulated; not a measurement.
{"formula": "VRuIr6", "space_group": "P4/mmm", "property": "plasma frequency and Fermi velocity", "method": {"name": "r²SCAN", "program": "The DFT code and BoltzTraP2 26.3.1", "known_error": "In our tests on 28 metals, its plasma frequencies missed the measured ones by 13% in the median and were mostly too high, most of all in the magnets Fe and FeSn, at 1.7 and 2.6 times the measured."}, "notes": ["BoltzTraP2 interpolated the bands from 1125 irreducible k-points. The sums over the Fermi surface are at 300 K, without spin–orbit coupling. The plasma frequency is Drude's, unscreened. All electrons are taken to have one mean free path λ, which isn't calculated. Correlations that make electrons heavier are left out."], "structure": {"cell": {"a": 5.402, "c": 3.82}, "sites": [["V", "1a", 0, 0, 0], ["Ru", "1c", 0.5, 0.5, 0], ["Ir", "2f", 0, 0.5, 0], ["Ir", "4k", 0.2489, 0.2489, 0.5]], "relaxed_in": "r²SCAN", "starting_structure": "a calculated one from the Alexandria database"}, "values": {"plasma_frequency_eV": 6.27, "rms_fermi_velocity_1e5_m_per_s": 5.15, "resistivity_times_mean_free_path_1e-16_ohm_m2": 6.95, "lowest_plasma_frequency_eV": 6.12, "highest_plasma_frequency_eV": 6.35, "resistivity_times_mean_free_path_along_best_axis_1e-16_ohm_m2": 6.85, "resistivity_times_mean_free_path_along_worst_axis_1e-16_ohm_m2": 7.0}, "ground_state": {"method": "r²SCAN", "program": "dft", "energy_above_hull_meV_per_atom": 46, "magnetic_order": "none"}, "notes_on_the_results": {"notes": ["The plasma frequency is 6.35 eV in the ab plane and 6.12 along c, with a root mean square of 6.27. On their own k-mesh, these sums have 0.79 states per eV and atom at the Fermi level.", "The resistivity times λ is 7.00 × 10⁻¹⁶ Ω m² in the ab plane and 6.85 along c, with a harmonic mean of 6.95."]}, "run_times": {"this_property": ["r²SCAN single point with band energies, 2 runs (8 atoms, 350 k-points): 15 s (bands at 80 k-points) and 17 s (bands at 180 k-points) on 4 vCPUs (AMD EPYC).", "r²SCAN single point with band energies, 5 runs (8 atoms, 350 k-points): from 9 s (bands at 441 k-points) to 17 s (bands at 1,125 k-points) on 16 vCPUs (AMD EPYC), summing to 63 s.", "BoltzTraP2, band interpolation and Boltzmann transport, 4 runs (8 atoms): from 10 s (11 bands, 80 irreducible k-points) to 27 s (12 bands, 1,125 irreducible k-points) on 4 vCPUs (AMD EPYC), summing to 67 s.", "Together these used 23 vCPU-minutes."]}}